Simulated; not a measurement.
{"formula": "Y5Ag4Au", "space_group": "P4/mmm", "property": "electric field gradients and quadrupole couplings", "method": {"name": "r²SCAN", "program": "dft", "known_error": "These runs use's own PAW data, which differ from the ground state's."}, "notes": ["The gradients are for atoms at rest. Vzz is the tensor's principal value of largest size. A coupling is the size of eQVzz/h, for the isotope's tabulated quadrupole moment Q (Stone, IAEA, INDC(NDS)-0833, 2021). A site's number counts its element's sites in the structure's order.", "Spin–orbit coupling is left out, which can move the gradients at and beside Au. In our tests it moved some heavy elements' by next to nothing, and Bi's in Bi₂Se₃ by over half."], "caution": "Some of these results are doubtful; see the notes after them.", "structure": {"cell": {"a": 3.622, "c": 18.049}, "sites": [["Y", "1a", 0, 0, 0], ["Y", "2g", 0, 0, 0.2013], ["Y", "2g", 0, 0, 0.403], ["Ag", "2h", 0.5, 0.5, 0.1003], ["Ag", "2h", 0.5, 0.5, 0.3006], ["Au", "1d", 0.5, 0.5, 0.5]], "relaxed_in": "r²SCAN", "starting_structure": "a calculated one from the Open Quantum Materials Database"}, "values": {"sites": {"Y1": {"Vzz_1e21_V_per_m2": -0.07, "asymmetry": 0.0}, "Y2": {"Vzz_1e21_V_per_m2": -0.23, "asymmetry": 0.0}, "Y3": {"Vzz_1e21_V_per_m2": 0.51, "asymmetry": 0.0}, "Ag1": {"Vzz_1e21_V_per_m2": -0.02}, "Ag2": {"Vzz_1e21_V_per_m2": 0.95, "asymmetry": 0.0}, "Au": {"Vzz_1e21_V_per_m2": -4.17, "asymmetry": 0.0, "Vzz_axis": "along c", "isotope": "197Au", "quadrupole_coupling_size_MHz": 55.1, "highest_NQR_line_MHz": 27.6}}}, "ground_state": {"method": "r²SCAN", "program": "dft", "energy_above_hull_meV_per_atom": 4, "magnetic_order": "none"}, "notes_on_the_results": {"notes": ["By Löwdin's projections in the DFT code, Au's d orbitals hold 9.59 electrons, and dxy + dx²−y² − (dxz + dyz)/2 − dz² is 0.00, with z along the axis of Vzz. These counts move charge from anions to cations, so they compare only between sites with like neighbours, and to about 0.03 electron. A positive imbalance makes Vzz more positive, but uneven p orbitals, which aren't counted, often outweigh it.", "The gradient at Au is less sure than the known error says. Those of linear gold(I) were 11 to 38% too small, and those of square-planar gold(III) up to 1.9 mm/s off, most of all where the measured one is near zero.", "At Y1, Y2, Y3, Ag1 and Ag2, a coarser mesh of k-points may change the gradient by up to a quarter, or by 0.04 × 10²¹ V/m² where it is small.", "At Ag1 the asymmetry comes out as 0.00. Only Vzz is given as a value, and it shows only that the gradient is near zero, since in a metal so small a one may be mostly the k-mesh's noise."]}, "run_times": {"this_property": ["r²SCAN single point with electric field gradients (10 atoms, 1,734 k-points): 95 s on 4 vCPUs (Intel Xeon).", "r²SCAN single point with electric field gradients on a coarser k-mesh as a check (10 atoms, 784 k-points): 84 s on 4 vCPUs (Intel Xeon).", "r²SCAN single point (10 atoms, 392 k-points): 30 s on 4 vCPUs (AMD EPYC).", "Together these used 14 vCPU-minutes."]}}